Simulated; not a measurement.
{"formula": "Cu2MgSbSe4", "space_group": "I-42m", "property": "plasma frequency and Fermi velocity", "method": {"name": "r²SCAN+rVV10", "program": "The DFT code and BoltzTraP2 26.3.1", "known_error": "In our tests on 28 metals, its plasma frequencies missed the measured ones by 13% in the median and were mostly too high, most of all in the magnets Fe and FeSn, at 1.7 and 2.6 times the measured."}, "notes": ["BoltzTraP2 interpolated the bands from 105 irreducible k-points. The sums over the Fermi surface are at 300 K, without spin–orbit coupling. The plasma frequency is Drude's, unscreened. All electrons are taken to have one mean free path λ, which isn't calculated. Correlations that make electrons heavier are left out."], "structure": {"cell": {"a": 5.817, "c": 11.533}, "sites": [["Cu", "4d", 0, 0.5, 0.25], ["Mg", "2a", 0, 0, 0], ["Sb", "2b", 0, 0, 0.5], ["Se", "8i", 0.2411, 0.2411, 0.1418]], "relaxed_in": "r²SCAN+rVV10", "starting_structure": "a calculated one from the Alexandria database"}, "values": {"plasma_frequency_eV": 1.81, "rms_fermi_velocity_1e5_m_per_s": 2.6, "resistivity_times_mean_free_path_1e-16_ohm_m2": 40.8, "lowest_plasma_frequency_eV": 1.24, "highest_plasma_frequency_eV": 2.04, "resistivity_times_mean_free_path_along_best_axis_1e-16_ohm_m2": 33.2, "resistivity_times_mean_free_path_along_worst_axis_1e-16_ohm_m2": 75.0}, "ground_state": {"method": "r²SCAN+rVV10", "program": "dft", "energy_above_hull_meV_per_atom": 98, "magnetic_order": "none"}, "notes_on_the_results": {"notes": ["The plasma frequency is 2.04 eV in the ab plane and 1.24 along c, with a root mean square of 1.81. On their own k-mesh, these sums have 0.45 states per eV and atom at the Fermi level.", "The resistivity times λ is 33.2 × 10⁻¹⁶ Ω m² in the ab plane and 75.0 along c, with a harmonic mean of 40.8."]}, "run_times": {"this_property": ["r²SCAN+rVV10 single point with band energies (8 atoms, 245 k-points, bands at 46 k-points): 17 s on 4 vCPUs (AMD EPYC).", "r²SCAN+rVV10 single point with band energies, 2 runs (8 atoms, 245 k-points): 9 s (bands at 105 k-points) and 28 s (bands at 320 k-points) on 16 vCPUs (AMD EPYC).", "BoltzTraP2, band interpolation and Boltzmann transport, 2 runs (8 atoms, 3 bands): 3 s (46 irreducible k-points) and 3 s (105 irreducible k-points) on 4 vCPUs (AMD EPYC).", "Together these used 11 vCPU-minutes."]}}